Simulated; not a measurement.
{"material": "P2₁/m ZrTe₃(001) on P2₁/c Pd₇Se₂(001)", "family": "joints between two conductors", "design": {"substrate": "Pd7Se2", "film": "ZrTe3", "fit": 1}, "method": "One abrupt interface between two stoichiometric slabs in vacuum, at 0 K, with the film strained to the substrate. Indices are on the axes of each space group's standard setting. Each crystal was relaxed beforehand in r²SCAN+rVV10 in VASP. The learned potential PET-MAD ranked its faces and endings, and with D3 chose the arrangement, and but for magnetic metals and some other magnets set the film's thinning and inner displacements and each slab's far face, which DFT holds as they are. r²SCAN+rVV10 in our DFT code (PAW, 480 eV, dipole correction) relaxed up to 6 Å on each side of the interface, and the same atoms of each slab alone, for up to three pairs of endings. The values are those of the pair with the highest work of separation less the cost of its two cuts, which is the potential's less what the bare slabs gain in DFT.", "check_against_measurements": {"summary": "The works were compared with published values for 30 pairs. The 6 pairs of solid elements, whose values rest on estimated surface energies, were 0.27 J/m² off (root mean square), but the 24 of a metal on a carbide, nitride or boride, mostly measured as liquid drops and then raised by 28% (the median by which the solid metals' calculated surface energies exceed their liquids' measured surface tensions), were 1.3 J/m² too high on average, and their differences hardly beat predicting none (1.15 against 1.26 J/m²). The work functions of 41 faces, nearly all of elements, were 0.31 eV off, and 0.11 eV too low on average. Works between other compounds, and the distance, are unchecked. About a fifth of the library was added after this comparison: most of its magnets, ordered alloys and semimetals, every crystal of over 24 atoms, and those with Pr, Nd or a noble gas.", "properties": {"work of separation": {"bar": "missed, with an error in a change of 1.18 J/m², against a bar of 0.45 and 1.44 for predicting no change", "least_change_taken_as_resolved": "1.45 J/m²"}, "contact potential": {"bar": "missed, with an error in a change of 0.41 eV, against a bar of 0.30 and 0.82 for predicting no change", "least_change_taken_as_resolved": "0.45 eV"}}}, "warnings": ["Nothing tests how far the two crystals would react in time, or whether this interface could be grown. Other faces, endings or oxygen contents can give very different values."], "substrate": {"formula": "Pd7Se2", "space_group": "P2_1/c", "lattice_lengths_A": [5.568, 5.364, 9.458], "face": "(001)", "cells_in_the_ending": 1, "outer_planes_before_relaxing": "Pd, Pd at 0.7 Å, PdSe at 1.3 Å, Pd at 2.0 Å", "on_the_relaxed_bare_face": "each element's outermost atom lies at a depth of 0.0 Å for Se and 0.2 Å for Pd", "bare_work_function_eV": 4.97}, "film": {"formula": "ZrTe3", "space_group": "P2_1/m", "lattice_lengths_A": [5.916, 3.972, 10.22], "face": "(001)", "cells_in_the_ending": 1, "outer_planes_before_relaxing": "Te₂, Zr at 1.7 Å, Te at 2.9 Å", "on_the_relaxed_bare_face": "each element's outermost atom lies at a depth of 0.0 Å for Te and 1.7 Å for Zr", "note": "The lattice lengths are the unstrained crystal's, and the bare levels the strained film's.", "bare_work_function_eV": 4.99}, "fit": "4 cells of ZrTe₃(001) on 3 of Pd₇Se₂(001), with [010] along [1-10], in 89.6 Å² and 145 atoms; the film is strained by −0.5% and −4.2% in the plane and +1.8% along its normal", "values": {"work_of_separation_J_per_m2": 1.17, "shortest_distance_across_A": 2.62, "contact_potential_eV": 0.02}, "standard_errors": {}, "definitions": {"work_of_separation_J_per_m2": "The energy to part the interface into two relaxed slabs, with the film still strained.", "shortest_distance_across_A": "The shortest distance between an atom of the substrate and one of the film.", "contact_potential_eV": "The film's work function less the substrate's, on the bare faces that join."}, "search": ["the learned potential PET-MAD, with D3's dispersion, relaxed 32 placings of 2 pairs of endings, and has a work of separation of 1.29 J/m² for this one", "Pd₇Se₂ ends, before relaxing and in one cell of its face, in Pd, Pd at 0.7 Å, PdSe at 1.3 Å, Pd at 2.0 Å", "ZrTe₃ ends, before relaxing and in one cell of its face, in Te₂, Zr at 1.7 Å, Te at 2.9 Å"], "other_endings": ["in the same DFT with Pd₇Se₂ ending in Pd, PdSe at 0.6 Å, Pd at 1.3 Å, Pd at 2.1 Å, which ranks 0.38 J/m² behind: contact potential −0.09 eV and work of separation 0.79 J/m², with a bare work function of 5.08 eV for Pd₇Se₂ and Te–Pd nearest across (its joined cell's furthest atom, of Se, moved 0.63 Å)"], "bonding": "shortest distance across 2.62 Å (Te–Pd, the film's atom first); contacts within 1.17 times their covalent radii and 0.7 Å of both atoms' shortest: Te–Pd 14.5 per nm² at 2.62–3.16 Å, Zr–Pd 1.1 per nm² at 3.33 Å", "structure": {"cell_A": [[5.364, 5.568, 0.0], [-10.728, 5.568, 0.0], [0.0, 0.0, 46.08]], "symbols": "Pd Se Pd Pd Pd Pd Se Pd Pd Pd Se Pd Pd Pd Pd Se Pd Pd Pd Se Pd Pd Pd Pd Se Pd Pd Pd Se Pd Pd Pd Pd Se Pd Pd Pd Se Pd Pd Pd Pd Se Pd Pd Pd Se Pd Pd Pd Pd Se Pd Pd Pd Se Pd Pd Pd Pd Se Pd Pd Pd Se Pd Pd Pd Pd Se Pd Pd Pd Se Pd Pd Pd Pd Se Pd Pd Te Te Zr Te Te Zr Te Te Te Te Zr Te Te Zr Te Te Te Te Zr Te Te Zr Te Te Te Te Zr Te Te Zr Te Te Te Te Zr Te Te Zr Te Te Te Te Zr Te Te Zr Te Te Te Te Zr Te Te Zr Te Te Te Te Zr Te Te Zr Te Te", "substrate_atoms": 81, "positions_from_the_learned_potential_A": [[-5.32, 2.85, 7.58], [-1.02, 6.3, 6.86], [-2.64, 7.62, 8.06], [-9.9, 5.57, 8.24], [-7.17, 4.78, 8.73], [-0.55, 7.5, 10.01], [-3.84, 9.16, 9.55], [-3.23, 6.51, 10.51], [-5.43, 10.39, 11.02], [-2.4, 8.99, 11.61], [-1.46, 6.56, 12.2], [-4.83, 8.01, 12.46], [-8.89, 5.49, 13.01], [-6.21, 4.73, 13.81], [-2.15, 7.78, 14.37], [-4.14, 9.23, 14.63], [-4.96, 6.84, 15.09], [-8.07, 5.3, 15.78], [-5.88, 3.65, 16.43], [-1.21, 6.86, 17.0], [-3.25, 8.27, 17.08], [-4.56, 5.68, 17.71], [-7.31, 5.07, 18.56], [-0.66, 8.2, 19.14], [-3.97, 9.37, 19.19], [-3.07, 7.1, 19.63], [-5.35, 5.35, 20.4], [-5.32, 8.42, 7.58], [-6.39, 6.3, 6.86], [-8.0, 7.62, 8.06], [0.83, 5.57, 8.24], [3.55, 4.78, 8.73], [-5.91, 7.5, 10.01], [1.52, 3.59, 9.55], [-8.59, 6.51, 10.51], [-0.07, 4.82, 11.02], [2.97, 3.42, 11.61], [-6.82, 6.56, 12.2], [0.53, 2.44, 12.46], [1.84, 5.49, 13.01], [4.52, 4.73, 13.81], [-7.52, 7.78, 14.37], [1.22, 3.66, 14.63], [0.43, 1.27, 15.11], [2.67, 5.23, 15.76], [-5.85, 9.17, 16.45], [-6.6, 6.86, 17.01], [2.05, 2.63, 17.24], [-9.95, 5.7, 17.8], [3.5, 4.84, 18.48], [-6.05, 7.88, 19.28], [1.42, 3.93, 19.35], [-8.62, 7.15, 20.02], [5.11, 5.63, 20.48], [0.04, 2.85, 7.58], [-1.02, 0.73, 6.86], [-2.64, 2.05, 8.06], [-4.54, 5.57, 8.24], [-1.81, 4.78, 8.73], [-0.55, 1.93, 10.01], [-3.84, 3.59, 9.55], [2.14, 6.51, 10.51], [-5.43, 4.82, 11.02], [-2.4, 3.42, 11.61], [-1.46, 0.99, 12.2], [0.53, 8.01, 12.46], [-3.52, 5.49, 13.01], [-0.84, 4.73, 13.81], [-2.15, 2.22, 14.37], [-4.14, 3.66, 14.63], [0.42, 6.83, 15.11], [-2.69, 5.32, 15.74], [-0.48, 3.63, 16.38], [-1.25, 1.22, 16.95], [-3.25, 2.7, 17.01], [0.8, 5.68, 17.73], [-1.83, 4.92, 18.45], [-0.55, 2.5, 18.97], [-3.83, 3.79, 19.15], [2.34, 7.11, 19.62], [-0.19, 5.77, 20.42], [-0.96, 6.36, 39.22], [1.05, 4.37, 39.2], [-1.3, 3.98, 37.5], [0.71, 1.89, 36.31], [0.04, 5.37, 35.26], [2.05, 3.28, 34.08], [-0.3, 2.89, 32.38], [-2.35, 5.1, 32.32], [-0.0, 5.38, 28.96], [1.98, 3.39, 28.9], [-0.37, 3.01, 27.2], [-2.38, 5.11, 26.02], [0.98, 4.4, 24.96], [-1.01, 6.46, 23.79], [0.55, 1.98, 22.19], [-1.44, 4.1, 22.03], [-7.66, 7.75, 39.22], [-5.66, 5.76, 39.2], [-8.01, 5.37, 37.5], [-6.0, 3.28, 36.31], [-6.67, 6.76, 35.26], [-4.66, 4.67, 34.08], [-7.0, 4.29, 32.38], [-9.05, 6.49, 32.32], [-6.71, 6.77, 28.96], [-4.73, 4.78, 28.9], [-7.07, 4.4, 27.2], [-9.1, 6.45, 26.03], [-5.74, 5.79, 24.96], [-7.76, 7.86, 23.85], [-6.14, 3.24, 21.96], [-8.01, 5.51, 22.05], [-3.64, 3.58, 39.22], [-1.63, 1.59, 39.2], [1.38, 6.77, 37.5], [3.39, 4.67, 36.31], [-2.64, 2.59, 35.26], [-0.63, 0.5, 34.08], [2.39, 5.68, 32.38], [0.34, 7.88, 32.32], [-2.68, 2.6, 28.96], [-0.7, 0.6, 28.9], [2.32, 5.79, 27.2], [0.31, 7.87, 26.02], [-1.71, 1.64, 24.97], [-3.77, 3.75, 23.82], [3.28, 4.73, 22.19], [1.45, 6.94, 22.16], [-4.98, 10.54, 39.22], [-2.97, 8.55, 39.2], [-5.33, 8.16, 37.5], [-3.31, 6.06, 36.31], [-3.98, 9.55, 35.26], [-1.98, 7.46, 34.08], [-4.32, 7.07, 32.38], [-6.37, 9.27, 32.32], [-4.02, 9.56, 28.96], [-2.04, 7.56, 28.9], [-4.39, 7.18, 27.2], [-6.38, 9.26, 26.03], [-3.04, 8.57, 24.93], [-5.05, 10.64, 23.77], [-3.43, 6.19, 22.14], [-5.51, 8.22, 22.03]], "relaxed_positions_A": [[-5.32, 2.85, 7.58], [-1.02, 6.3, 6.86], [-2.64, 7.62, 8.06], [-9.9, 5.57, 8.24], [-7.17, 4.78, 8.73], [-0.55, 7.5, 10.01], [-3.84, 9.16, 9.55], [-3.23, 6.51, 10.51], [-5.43, 10.39, 11.02], [-2.4, 8.99, 11.61], [-1.46, 6.56, 12.2], [-4.83, 8.01, 12.46], [-8.89, 5.49, 13.01], [-6.21, 4.73, 13.81], [-2.15, 7.78, 14.37], [-4.14, 9.23, 14.63], [-4.94, 6.84, 15.08], [-8.08, 5.27, 15.81], [-5.83, 3.66, 16.45], [-1.18, 6.85, 16.96], [-3.19, 8.26, 17.08], [-4.56, 5.71, 17.7], [-7.32, 5.1, 18.57], [-0.65, 8.23, 19.12], [-3.98, 9.34, 19.13], [-3.05, 7.09, 19.6], [-5.33, 5.33, 20.43], [-5.32, 8.42, 7.58], [-6.39, 6.3, 6.86], [-8.0, 7.62, 8.06], [0.83, 5.57, 8.24], [3.55, 4.78, 8.73], [-5.91, 7.5, 10.01], [1.52, 3.59, 9.55], [-8.59, 6.51, 10.51], [-0.07, 4.82, 11.02], [2.97, 3.42, 11.61], [-6.82, 6.56, 12.2], [0.53, 2.44, 12.46], [1.84, 5.49, 13.01], [4.52, 4.73, 13.81], [-7.52, 7.78, 14.37], [1.22, 3.66, 14.63], [0.46, 1.29, 15.09], [2.66, 5.18, 15.8], [-5.78, 9.19, 16.5], [-6.6, 6.87, 16.92], [2.1, 2.65, 17.34], [-9.96, 5.74, 17.84], [3.52, 4.87, 18.53], [-6.05, 7.85, 19.21], [1.41, 3.98, 19.38], [-8.64, 7.15, 20.02], [5.06, 5.71, 20.57], [0.04, 2.85, 7.58], [-1.02, 0.73, 6.86], [-2.64, 2.05, 8.06], [-4.54, 5.57, 8.24], [-1.81, 4.78, 8.73], [-0.55, 1.93, 10.01], [-3.84, 3.59, 9.55], [2.14, 6.51, 10.51], [-5.43, 4.82, 11.02], [-2.4, 3.42, 11.61], [-1.46, 0.99, 12.2], [0.53, 8.01, 12.46], [-3.52, 5.49, 13.01], [-0.84, 4.73, 13.81], [-2.15, 2.22, 14.37], [-4.14, 3.66, 14.63], [0.43, 6.83, 15.1], [-2.68, 5.29, 15.77], [-0.42, 3.65, 16.4], [-1.22, 1.22, 16.86], [-3.19, 2.68, 17.03], [0.82, 5.72, 17.77], [-1.8, 4.92, 18.48], [-0.52, 2.49, 18.92], [-3.83, 3.82, 19.12], [2.35, 7.15, 19.63], [-0.22, 5.85, 20.47], [-0.96, 6.37, 39.2], [1.05, 4.38, 39.18], [-1.3, 3.99, 37.48], [0.71, 1.9, 36.29], [0.04, 5.38, 35.24], [2.05, 3.29, 34.06], [-0.3, 2.9, 32.36], [-2.34, 5.11, 32.3], [0.0, 5.39, 28.94], [1.98, 3.4, 28.88], [-0.36, 3.02, 27.18], [-2.37, 5.12, 26.01], [0.98, 4.42, 24.96], [-1.0, 6.48, 23.81], [0.58, 2.0, 22.24], [-1.42, 4.13, 22.03], [-7.66, 7.76, 39.2], [-5.66, 5.77, 39.18], [-8.01, 5.38, 37.48], [-5.99, 3.29, 36.29], [-6.66, 6.77, 35.24], [-4.66, 4.68, 34.06], [-7.0, 4.3, 32.36], [-9.05, 6.5, 32.3], [-6.7, 6.78, 28.94], [-4.72, 4.79, 28.88], [-7.07, 4.41, 27.18], [-9.11, 6.46, 26.04], [-5.75, 5.8, 24.94], [-7.74, 7.86, 23.86], [-6.14, 3.25, 21.94], [-8.04, 5.49, 22.03], [-3.64, 3.59, 39.2], [-1.63, 1.6, 39.18], [1.38, 6.78, 37.48], [3.39, 4.68, 36.29], [-2.64, 2.6, 35.24], [-0.63, 0.51, 34.06], [2.39, 5.69, 32.36], [0.34, 7.89, 32.3], [-2.68, 2.61, 28.94], [-0.7, 0.61, 28.88], [2.32, 5.8, 27.18], [0.31, 7.89, 26.01], [-1.7, 1.65, 24.96], [-3.76, 3.78, 23.81], [3.26, 4.72, 22.23], [1.48, 6.96, 22.17], [-4.98, 10.55, 39.2], [-2.97, 8.56, 39.18], [-5.32, 8.17, 37.48], [-3.31, 6.07, 36.29], [-3.98, 9.56, 35.24], [-1.97, 7.47, 34.06], [-4.32, 7.08, 32.36], [-6.37, 9.28, 32.3], [-4.02, 9.57, 28.94], [-2.04, 7.57, 28.88], [-4.39, 7.19, 27.18], [-6.39, 9.26, 26.03], [-3.04, 8.59, 24.92], [-5.05, 10.64, 23.78], [-3.4, 6.23, 22.12], [-5.54, 8.2, 21.99]], "largest_force_eV_per_A": 0.042}, "run_times": ["structure search with the learned potential PET-MAD and D3 (145 atoms): 208 s on 16 vCPUs (AMD EPYC).", "r²SCAN+rVV10 relaxation of a slab in our DFT code, 5 runs (64 to 145 atoms): 62 to 1,062 s each on 16 vCPUs (Intel Xeon).", "r²SCAN+rVV10 single point of a slab in our DFT code, 5 runs (64 to 145 atoms): 101 to 953 s each on 16 vCPUs (AMD EPYC, Intel Xeon)."]}